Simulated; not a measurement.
{"formula": "Ni15PtAl4", "space_group": "P4/mmm", "property": "plasma frequency and Fermi velocity", "method": {"name": "r²SCAN", "program": "The DFT code and BoltzTraP2 26.3.1", "known_error": "In our tests on 28 metals, its plasma frequencies missed the measured ones by 13% in the median and were mostly too high, most of all in the magnets Fe and FeSn, at 1.7 and 2.6 times the measured."}, "notes": ["BoltzTraP2 interpolated the bands from 1520 irreducible k-points. The sums over the Fermi surface are at 300 K, without spin–orbit coupling. The plasma frequency is Drude's, unscreened. All electrons are taken to have one mean free path λ, which isn't calculated. Correlations that make electrons heavier are left out.", "These are the figures of the magnetic order that is given, and can change much with that order.", "The remaining notes are on the crystal's structure and ground state.", "r²SCAN can give a metal moments that are too large, or that the real one lacks, and can choose the wrong order."], "values": {"plasma_frequency_eV": 3.28, "rms_fermi_velocity_1e5_m_per_s": 2.42, "resistivity_times_mean_free_path_1e-16_ohm_m2": 14.3, "lowest_plasma_frequency_eV": 2.56, "highest_plasma_frequency_eV": 3.59, "resistivity_times_mean_free_path_along_best_axis_1e-16_ohm_m2": 12.1, "resistivity_times_mean_free_path_along_worst_axis_1e-16_ohm_m2": 22.4, "spin_polarisation_of_current_percent": 28}, "structure": {"cell": {"a": 3.551, "c": 17.694}, "sites": [["Ni", "1a", 0, 0, 0], ["Ni", "2e", 0, 0.5, 0.5], ["Ni", "2g", 0, 0, 0.2032], ["Ni", "2g", 0, 0, 0.401], ["Ni", "4i", 0, 0.5, 0.1041], ["Ni", "4i", 0, 0.5, 0.3024], ["Pt", "1c", 0.5, 0.5, 0], ["Al", "2h", 0.5, 0.5, 0.2045], ["Al", "2h", 0.5, 0.5, 0.4016]], "relaxed_in": "r²SCAN", "starting_structure": "a calculated one from the Alexandria database"}, "ground_state": {"method": "r²SCAN", "program": "dft", "energy_above_hull_meV_per_atom": 31, "magnetic_order": "ferromagnetic"}, "notes_on_the_results": {"notes": ["The plasma frequency is 3.59 eV in the ab plane and 2.56 along c, with a root mean square of 3.28.", "The resistivity times λ is 12.1 × 10⁻¹⁶ Ω m² in the ab plane and 22.4 along c, with a harmonic mean of 14.3.", "The mean plasma frequency is 2.62 eV for the majority spin and 1.98 eV for the minority spin, which add in squares. In these sums the two spins have 0.14 and 0.65 states per eV and atom, with root-mean-square velocities of 4.63 and 1.60 × 10⁵ m/s. With one relaxation time, the current's spin polarisation is 28%, in favour of the majority spin."]}, "run_times": {"this_property": ["r²SCAN single point with band energies, 22 runs (20 atoms, 1,014 k-points, spin-polarised): from 89 s to 5.2 min (both of those: bands at 160 k-points) on 16 vCPUs (Intel Xeon), summing to 54 min.", "BoltzTraP2, band interpolation and Boltzmann transport, 5 runs (20 atoms): from 8 s (34 bands, 45 irreducible k-points) to 34 s (34 bands, 1,520 irreducible k-points) on 4 vCPUs (AMD EPYC), summing to 78 s.", "Together these used 14 vCPU-hours."]}}